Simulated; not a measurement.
{"formula": "Cs2Te", "space_group": "Pnma", "property": "band gap under pressure", "method": {"name": "r²SCAN+rVV10, from cells of slightly less and more volume with the shape and atoms relaxed, at 0 K", "program": "dft", "known_error": "In our tests of r²SCAN on nine mostly stiff crystals without moments, the gap's dE/d ln V was on average 1.0 eV from the measured one and its dE/dP 7 meV per GPa, though a soft crystal's error per GPa can be many times that."}, "notes": ["The slopes leave out spin–orbit coupling, which can change them.", "The remaining notes are on the crystal's structure and ground state.", "The gap in r²SCAN+rVV10 is typically 20 to 30% too narrow, by our tests.", "With spin–orbit coupling a gap in r²SCAN+rVV10 is usually too narrow, so it needn't be nearer the real one than the gap without."], "caution": "Some of these results are doubtful; see the notes after them.", "values": {"gap_slope_with_pressure_meV_per_GPa": 59.9, "gap_slope_with_log_volume_eV": -0.37, "least_direct_gap_slope_with_log_volume_eV": -0.37, "hydrostatic_bulk_modulus_GPa": 6.2}, "structure": {"cell": {"a": 8.351, "b": 6.056, "c": 11.527}, "sites": [["Cs", "4c", 0.0289, 0.25, 0.2012], ["Cs", "4c", 0.1921, 0.25, 0.5755], ["Te", "4c", 0.233, 0.25, 0.8969]], "relaxed_in": "r²SCAN+rVV10", "starting_structure": "a calculated one from the Materials Project"}, "ground_state": {"method": "r²SCAN+rVV10", "program": "dft", "energy_above_hull_meV_per_atom": 0, "band_gap_eV": 2.36, "band_gap_with_spin_orbit_eV": 2.23, "magnetic_order": "none"}, "notes_on_the_results": {"notes": ["With 2% less and more volume (steps of 0.02 in ln V), and the shape and atoms relaxed, the pressure changes by +0.15 and −0.10 GPa, which is a bulk modulus of 6.2 GPa. Each 1% of volume changes a by 0.96%, b by −0.33% and c by 0.37%.", "The r²SCAN+rVV10 gap changes by +5 meV when squeezed and by −9 meV when stretched, so dE/d ln V is −0.37 eV and dE/dP is 59.9 meV per GPa. The two sides differ, so that slope is rough.", "The gap stays direct, so the least direct gap has nearly the same slope.", "A slope of under 1 eV in the volume is within the method's error, so even its sign is unsure."]}, "run_times": {"this_property": ["r²SCAN+rVV10 relaxation in a fixed cell, 8 runs (12 atoms, 72 k-points): from 11 s (1 step) to 25 s (4 steps) on 16 vCPUs (AMD EPYC), summing to 2.4 min.", "r²SCAN+rVV10 single point with band energies, 3 runs (12 atoms, 16 k-points, bands at 33 k-points): 11 to 12 s each on 16 vCPUs (AMD EPYC), summing to 34 s.", "Together these used 47 vCPU-minutes."]}}